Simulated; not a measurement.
{"formula": "TiTaMoMn", "space_group": "F-43m", "property": "Bader charges", "method": {"name": "r²SCAN, with Bader's analysis of the density", "program": "our DFT code", "known_error": "In our tests on over 100 crystals, our DFT code's and VASP's mean charges of an element differed by 0.01 e in the median, and by about 0.3 e at most, in perchlorates, where our DFT code's match a calculation with all the electrons."}, "notes": ["A Bader charge is not an oxidation state: in a salt it's usually smaller, and in an alloy it also counts how the atoms share the space.", "Our own script averages the atoms' charges, and gives any maximum of the density on a bond between two like atoms of a non-metal or metalloid to those atoms.", "Electrons between the atoms, as in an electride, count as an atom's unless the density has a maximum there.", "The values leave out spin–orbit coupling.", "The remaining notes are on the crystal's structure and ground state.", "r²SCAN can give a metal moments that are too large, or that the real one lacks, and can choose the wrong order."], "caution": "The crystal's structure or ground state is in some doubt; see the notes after the results.", "values": {"mean_charges_e": {"Ti": 1.22, "Ta": 0.3, "Mo": -0.96, "Mn": -0.55}, "mean_basin_volumes_Å3": {"Ti": 10.2, "Ta": 16.9, "Mo": 19.6, "Mn": 15.2}}, "structure": {"cell": {"a": 6.275}, "sites": [["Ti", "4a", 0, 0, 0], ["Ta", "4b", 0.5, 0.5, 0.5], ["Mo", "4c", 0.25, 0.25, 0.25], ["Mn", "4d", 0.75, 0.75, 0.75]], "relaxed_in": "r²SCAN", "starting_structure": "a calculated one from the Alexandria database"}, "ground_state": {"method": "r²SCAN", "program": "our DFT code", "energy_above_hull_meV_per_atom": 71, "magnetic_order": "antiferromagnetic", "kind_of_order_is_decided_in_this_method": false}, "notes_on_the_results": {"notes": ["The remaining notes are on the crystal's structure and ground state.", "The magnetic order is undecided, since the lowest states are too close to rank with confidence.", "In its magnetic order, a distortion strains the crystal by up to 0.2%, which is averaged out in the structure that is given."]}, "run_times": {"this_property": ["Our DFT code, r²SCAN single point with Bader charges (16 atoms, 864 k-points, spin-polarised): 43 s on 16 vCPUs (AMD EPYC)."]}}